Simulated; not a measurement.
{"formula": "Ca2RhO4", "space_group": "Cmmm", "property": "relaxed structure and formation energy", "method": {"name": "r²SCAN", "program": "dft", "known_error": "On oxides and halides in our tests, it missed measured formation enthalpies by 0.07 eV per atom and volumes by 1% on average. Its competing phases and elements may have used one too. Put on one zero, their energies agreed within 0.13 meV per atom in nine of ten, but about one magnetic run in fifty ended in another state."}, "notes": ["A learned potential took the relaxation's first steps, and DFT finished it. No distortion of lower symmetry was looked for, except any that an order of spins or orbitals brings, so the crystal may be unstable against one.", "The hull is built from a list of measured and predicted phases of these elements, in the same method. Most of those were relaxed by a learned potential and then loosely by DFT, which in a few left the potential's cell as it was.", "In our tests the cohesive energies of 22 transition metals missed by 0.4 eV per atom on average, and a compound carries its elements' errors in proportion.", "A label such as O1 counts that element's sites, in the structure's order.", "The formation energy is relative to fcc Ca, fcc Rh and O₂ molecules.", "Without a U, r²SCAN can turn an insulating oxide or halide with moments into a metal.", "The calculation leaves out spin–orbit coupling, which is strong on Rh, and can change or remove the moments, and with them the order and any gap.", "r²SCAN can give a metal moments that are too large, or that the real one lacks, and can choose the wrong order."], "caution": "Some of these results are doubtful; see the notes after them.", "values": {"formation_energy_eV_per_atom": -2.265, "energy_above_hull_meV_per_atom": 25, "cohesive_energy_eV_per_atom": 5.26, "band_gap_eV": 0.0, "states_at_fermi_level_per_eV_per_atom": 0.16, "unenhanced_sommerfeld_coefficient_mJ_per_K2_per_mol_of_atoms": 0.38, "density_g_per_cm3": 4.15, "volume_Å3_per_atom": 14.12, "magnetic_order": "antiferromagnetic", "kind_of_order_is_decided_in_this_method": false, "net_moment_μB_per_formula_unit": 0.0, "dimensions_of_bonding": 3, "is_polar": false, "nearest_neighbours_Å": {"Rh–O": 2.03, "Ca–O": 2.32}, "neighbours": {"Ca": "6 O (2 at 2.32 and 4 at 2.34 Å) [CaO₆ octahedron, angles 76 to 104°]", "Rh": "6 O at 2.03 Å [RhO₆ octahedron, angles 76 to 104°]", "O1": "2 Rh at 2.03 Å (104° apart) and 2 Ca at 2.32 Å", "O2": "1 Rh at 2.03 Å and 4 Ca at 2.34 Å"}, "shortest_distances_of_other_pairs_Å": {"Ca–Ca": 3.2, "Rh–Rh": 3.2, "Ca–Rh": 3.26}, "lowest_mixture_of_other_formulas": [{"formula": "CaRhO3", "space_group": "Cmcm", "share_of_atoms": 0.714, "formation_energy_eV_per_atom": -1.919, "structure_is_from": "the Materials Project"}, {"formula": "CaO", "space_group": "Fm-3m", "share_of_atoms": 0.286, "formation_energy_eV_per_atom": -3.219, "structure_is_from": "the Materials Project"}], "energy_above_that_mixture_meV_per_atom": 25}, "structure": {"cell": {"a": 6.779, "b": 9.112, "c": 3.199}, "sites": [["Ca", "4e", 0.25, 0.25, 0], ["Rh", "2c", 0.5, 0, 0.5], ["O", "4g", 0.3151, 0, 0], ["O", "4j", 0, 0.2772, 0.5]], "relaxed_in": "r²SCAN", "before_relaxation": {"source": "a calculated one from the Open Quantum Materials Database", "space_group": "Cmmm", "cell": {"a": 6.723, "b": 9.057, "c": 3.218}, "sites": [["Ca", "4e", 0.25, 0.25, 0], ["Rh", "2c", 0.5, 0, 0.5], ["O", "4g", 0.3109, 0, 0], ["O", "4j", 0, 0.2733, 0.5]]}}, "notes_on_the_results": {"notes": ["The states at the Fermi level are averaged over about 0.1 eV. Its bands overlap so little that this average may be what gives it most of them, so they and the Sommerfeld coefficient are only rough.", "Through its 6 O, Ca shares edges with 4 Ca and 4 Rh, and corners with 6 Ca (Ca–O–Ca 158 to 168°). Through its 6 O, Rh shares edges with 8 Ca and 2 Rh.", "Another structure of this formula, one built by analogy with a form of Sr₂RhO₄, in space group I4_1/acd, lies 23 meV per atom above the crystal.", "The relaxed crystal is itself among the listed phases, one from OQMD.", "The magnetic order is undecided, since the lowest states are too close to rank with confidence.", "Any gap is under 0.05 eV, as the valence and conduction bands touch or nearly do."]}, "run_times": {"relaxation_and_ground_state": ["The learned potential PET-MAD, first guess at the structure, which DFT may not use (7 atoms): 9 s on 4 vCPUs (AMD EPYC).", "r²SCAN single point, 10 runs: from 9 s (7 atoms, 96 k-points, spin-polarised) to 20 s (14 atoms, 144 k-points, spin-polarised, light settings) on 4 vCPUs (AMD EPYC), summing to 2.3 min.", "r²SCAN single point, 12 runs (spin-polarised): from 10 s (14 atoms, 162 k-points, light settings) to 36 s (28 atoms, 256 k-points) on 16 vCPUs (AMD EPYC), summing to 3.6 min.", "r²SCAN relaxation, 2 runs (spin-polarised, 5 steps): 11 s (7 atoms, 384 k-points) and 22 s (28 atoms, 96 k-points) on 16 vCPUs (AMD EPYC).", "r²SCAN single point with band energies, 3 runs (14 atoms, 512 k-points, spin-polarised): from 23 s (bands at 15 k-points) to 56 s (bands at 324 k-points) on 16 vCPUs (AMD EPYC), summing to 1.8 min.", "Together these used 1.7 vCPU-hours."]}}